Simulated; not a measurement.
{"formula": "CuTaS3", "space_group": "Pnma", "property": "large polarons", "method": {"name": "r²SCAN, by Fröhlich's model and Feynman's solution of it, from the band masses, the Born charges and the vibrations at Γ", "program": "dft", "known_error": "In our tests on six simple semiconductors and halides, the electrons' coupling lay within 20% of the value that follows from measurements in five (listed by Devreese, arXiv:cond-mat/0004497) and was half of it in CuCl (whose measured phonon we took from memory), and holes, edges of d or f bands and compounds of Pb, Bi or Po weren't tested."}, "notes": ["Spin–orbit coupling is left out. Where an edge is made of the levels of Ta, other than s levels, it can change that carrier's mass severalfold, and the other values change with the mass.", "Masses are in electron masses, at the polar phonons' energy from each band edge, and α is the Fröhlich coupling. The model leaves out short-range forces, which can trap a carrier whatever its α.", "Here k is in the reciprocal vectors of the cell that is given.", "The remaining notes are on the crystal's structure and ground state.", "r²SCAN puts Cu's and Ag's filled d levels too high, so such a compound's gap is typically 0.6 to 1.1 eV too narrow, and can close."], "caution": "Some of these results are doubtful; see the notes after them.", "values": {"electron_frohlich_coupling": 0.96, "electron_polaron_binding_meV": 27, "electron_polaron_mass_m_e": 1.7, "hole_frohlich_coupling": 1.09, "hole_polaron_binding_meV": 31, "hole_polaron_mass_m_e": 1.8, "mean_longitudinal_polar_phonon_meV": 28}, "structure": {"cell": {"a": 9.555, "b": 3.509, "c": 11.871}, "sites": [["Cu", "4c", 0.2289, 0.25, 0.2138], ["Ta", "4c", 0.3937, 0.25, 0.8679], ["S", "4c", 0.2765, 0.25, 0.4011], ["S", "4c", 0.4196, 0.25, 0.0985], ["S", "4c", 0.4164, 0.25, 0.6765]], "relaxed_in": "r²SCAN", "starting_structure": "a measured one from the Crystallography Open Database"}, "ground_state": {"method": "r²SCAN", "program": "dft", "energy_above_hull_meV_per_atom": 0, "magnetic_order": "none"}, "notes_on_the_results": {"notes": ["ε∞ is 10.52 and ε₀ is 20.1, and 1/ε∞ − 1/ε₀, as a mean over directions, is 0.0369. The longitudinal polar modes that screen most lie between 13 and 43 meV. One mean stands for them only roughly.", "Electrons, at a point near k = (0, 0, 0.39): the conductivity mass is 1.3, and α uses ⟨√m⟩² = 1.5, over 2 bands. Summed over the polar modes, α is 0.96, and with a mean phonon of 28 meV the length √(ħ/2mω) is 9.5 Å. The polaron is bound by 27.0 meV, and its mass is 1.7. With the band's anisotropy, the coupling adds to the polaron's mass, to first order, as α = 1.45 would in a round band. By direction and band, the masses run from about 0.44 to 23 or more, so one mass stands for them only roughly.", "Holes, at a point near k = (0, 0.06, 0): the conductivity mass is 1.4, and α uses ⟨√m⟩² = 1.7. Summed over the polar modes, α is 1.09, and with a mean phonon of 28 meV the length √(ħ/2mω) is 9.0 Å. The polaron is bound by 30.8 meV, and its mass is 1.8. With the band's anisotropy, the coupling adds to the polaron's mass, to first order, as α = 1.40 would in a round band. By direction and band, the masses run from about 0.53 to 14 or more, so one mass stands for them only roughly.", "Each band within 0.12 eV of an edge is calculated out to 0.4 Å⁻¹ from it, and interpolated smoothly between the calculated directions. The conductivity mass is from the carriers' mean squared speed in those bands, by Boltzmann's weights. Their kT is set to two fifths of the phonons' energy, so that a parabolic band's current would be carried at that energy.", "For the coupling and the range of masses, a band is taken as a parabola in each direction, which understates α and the polaron's mass where it flattens further out. Where it doesn't reach the phonons' energy, the parabola is fitted where it comes nearest to that, and is rough. In the coupling, a split-off band counts by its Boltzmann factor at 300 K, or is left out if it's over 0.04 eV away and flat in some direction. A polaron's mass is the conductivity mass times the factor that Feynman's whole solution gives for the ellipsoid that best fits its band.", "With so narrow a calculated gap, ε∞ and a light band's mass can be far off, and the polarons' values with them."]}, "run_times": {"this_property": ["r²SCAN DFPT Γ-point phonons, permittivity and Born charges with their ground state (20 atoms, 96 k-points, 480-point k-mesh for the density and further k-points of its own for the field's response): 6.2 min on 16 vCPUs (AMD EPYC).", "r²SCAN single point with band energies, 2 runs (20 atoms, 56 k-points): 22 s (bands at 106 k-points) and 27 s (bands at 99 k-points) on 16 vCPUs (AMD EPYC).", "r²SCAN single point with band energies, 2 runs (20 atoms, 56 k-points, bands at 1 k-point): 16 to 18 s each on 4 vCPUs (AMD EPYC).", "r²SCAN single point with band energies (20 atoms, 56 k-points, bands at 338 k-points): 52 s on 16 vCPUs (Intel Xeon).", "Together these used 2.1 vCPU-hours."]}}